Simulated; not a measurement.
{"material": "NiAl(110) on ZrO₂-ended BaZrO₃(001) (cubic perovskite structure)", "family": "metal films on oxides and halides", "design": {"metal": "NiAl(110)", "substrate": "BaZrO3(001):ZrO2"}, "interface": "NiAl(110) on ZrO₂-ended BaZrO₃(001) (cubic perovskite structure)", "metal_structure": "caesium chloride", "model": "A clean film on a clean face, at 0 K. It is strained to a common cell with at least six of its atoms to a layer, and never to a smaller one or a multiple of that, even where the two lattices match, so it usually meets the face at many different sites. The work of adhesion is the work to part them, or twice the metal's surface energy if that is less. The contact angle follows from it by the Young–Dupré equation.", "method": "r²SCAN+rVV10 with PAW at 450 eV, in the DFT code. The learned potential PET-MAD searched for the face's reconstruction and the film's placing, and DFT relaxed the lowest that it found, with the ceramic's lower half held and the film's outer layers rigid. There is no dipole correction. Each material's crystal and surface energy, and an insulator's band edges, were calculated once beforehand, and aren't among this design's timed runs.", "check_against_measurements": {"summary": "The work of adhesion was compared with published wetting, mostly read at second hand (Harding 1970, Ogino 1973, Li 1992, Gladkikh 2015, and others). Nearly all is of liquid drops, whose works were divided by 0.78, the median ratio of the liquids' measured tensions to the calculated surface energies. On 46 pairs, changes were 0.73 J/m² off, against 0.84 for predicting none, but changes of substrate alone were no better than predicting none, and Fe, Co and Ni on silica came out about 1 J/m² too low. So the least change is supported only for a change of metal. A single contact angle, fitted to all pairs, does better, at 0.60. Pairs that reacted in the laboratory were left out, though some are allowed here, such as Ti on MgO. The angle was not scored, and the height and the barrier are unchecked. Three pairs that were found later, on Y₂O₃ and BaTiO₃, were missed by 0.4 to 0.6 J/m², and leave those figures nearly as they are. Only 16 of the listed crystals were compared, so the rest are unchecked, as are films of Sb, Bi and compounds.", "properties": {"work of adhesion": {"bar": "missed, with an error in a change of 0.73 J/m² where at most 0.45 was allowed, and 73% of signs right where 80% were needed", "least_change_taken_as_resolved": "0.8 J/m²"}}, "failed": {"a work of adhesion's change between two substrates": "an error in a change of 0.68 J/m², against a bar of 0.45 and 0.60 for predicting no change"}}, "warnings": ["The film is perfectly ordered, and none of its elements is let gather at a face. Its contact angle is only formal."], "caution": "Some of these results are doubtful; see the notes after them.", "work_of_adhesion_J_per_m2": 1.3, "work_to_part_J_per_m2": 1.3, "work_to_part_before_sides_relax_J_per_m2": 2.29, "work_to_part_by_PET_MAD_J_per_m2": 0.9, "given_back_as_sides_relax_J_per_m2": {"film": 0.2, "ceramic": 0.79}, "contact_angle_degrees": 110, "metal_surface_energy_J_per_m2": 2.0, "ceramic_surface_energy_mean_of_both_faces_J_per_m2": 1.36, "first_layer_above_highest_ceramic_atom_angstrom": 2.2, "first_layer_to_nearest_ceramic_atom": {"Al–Ba": {"least_angstrom": 4.66, "mean_angstrom": 4.78, "film_atoms": 6, "film_atoms_near_the_least": 4, "near_means_within_angstrom": 0.35}, "Al–O": {"least_angstrom": 1.91, "mean_angstrom": 2.4, "film_atoms": 6, "film_atoms_near_the_least": 4, "near_means_within_angstrom": 0.35}, "Al–Zr": {"least_angstrom": 3.05, "mean_angstrom": 3.1, "film_atoms": 6, "film_atoms_near_the_least": 6, "near_means_within_angstrom": 0.35}, "Ni–Ba": {"least_angstrom": 4.75, "mean_angstrom": 5.14, "film_atoms": 6, "film_atoms_near_the_least": 3, "near_means_within_angstrom": 0.35}, "Ni–O": {"least_angstrom": 3.28, "mean_angstrom": 3.44, "film_atoms": 6, "film_atoms_near_the_least": 6, "near_means_within_angstrom": 0.35}, "Ni–Zr": {"least_angstrom": 2.65, "mean_angstrom": 3.2, "film_atoms": 6, "film_atoms_near_the_least": 3, "near_means_within_angstrom": 0.35}}, "in_the_top_angstrom_of_a_cell_of_the_bare_face": "2 O and 1 Zr", "area_angstrom2": 70.3, "film_principal_strains": [0.0378, -0.0216], "angle_as_laid_between_film_shortest_in_plane_bond_and_face_shortest_repeat_degrees": 8.1, "k_mesh": [4, 2, 1], "electron_barrier_with_HSE06_edges_eV": 1.38, "ceramic_HSE06_gap_on_its_mesh_eV": 4.71, "barrier_range_over_the_middle_atoms_eV": 0.87, "barrier_definition": "The bulk's HSE06 conduction edge, lined up on the electrostatic potential at the slab's middle atoms, less the slab's r²SCAN+rVV10 Fermi level. The range is the span of those atoms' line-ups. That span is between single sites of a thin, relaxed slab, and isn't the mean's error. In 173 test designs the innermost atoms alone moved the mean by at most about 0.25 eV.", "bulk_HSE06_and_r2SCAN_edges_seconds_on_16_CPUs": 10, "crystals": ["NiAl is indexed in Pm-3m, with a = 2.857 Å, as DFT relaxed it. It started from the Crystallography Open Database's entry 9008802, which PET-MAD relaxed first."], "structure_relaxed_by_PET_MAD": {"cell_angstrom": [[4.193, 4.193, 0.0], [-8.387, 8.387, 0.0], [0.0, 0.0, 25.892]], "elements": ["Ba", "Ba", "Ba", "Ba", "O", "O", "O", "O", "Zr", "Zr", "Zr", "Zr", "O", "O", "O", "O", "O", "O", "O", "O", "Ba", "Ba", "Ba", "Ba", "O", "O", "O", "O", "Zr", "Zr", "Zr", "Zr", "O", "O", "O", "O", "O", "O", "O", "O", "Al", "Al", "Al", "Al", "Al", "Al", "Ni", "Ni", "Ni", "Ni", "Ni", "Ni", "Al", "Al", "Al", "Al", "Al", "Al", "Ni", "Ni", "Ni", "Ni", "Ni", "Ni", "Al", "Al", "Al", "Al", "Al", "Al", "Ni", "Ni", "Ni", "Ni", "Ni", "Ni", "Al", "Al", "Al", "Al", "Al", "Al", "Ni", "Ni", "Ni", "Ni", "Ni", "Ni"], "positions_angstrom": [[-0.001, 8.383, 5.616], [-4.195, 8.383, 5.616], [-4.195, 12.576, 5.616], [-0.001, 4.19, 5.616], [-2.095, 6.294, 5.5], [-6.288, 6.294, 5.5], [2.098, 2.1, 5.5], [-2.095, 2.1, 5.5], [-2.097, 6.29, 7.541], [-6.29, 6.29, 7.541], [2.097, 2.097, 7.541], [-2.097, 2.097, 7.541], [-4.193, 6.29, 7.541], [-4.193, 10.483, 7.541], [-0.0, 2.097, 7.541], [0.0, 6.29, 7.541], [-2.097, 4.193, 7.541], [-2.097, 8.387, 7.541], [-6.29, 8.387, 7.541], [2.097, 4.193, 7.541], [-4.195, 4.195, 9.565], [-4.208, 8.4, 9.71], [0.001, -0.0, 9.866], [0.014, 4.179, 9.71], [-2.096, 6.296, 9.596], [-6.448, 6.452, 9.74], [2.098, 2.101, 9.922], [-1.935, 1.936, 9.74], [-2.097, 6.291, 11.619], [-6.103, 6.103, 11.757], [-6.289, 10.487, 12.002], [-2.283, 2.285, 11.753], [-4.157, 6.274, 11.363], [-4.135, 10.424, 12.124], [-0.054, 2.175, 12.118], [-0.035, 6.308, 11.359], [-2.114, 4.231, 11.355], [-2.088, 8.352, 11.364], [-6.214, 8.336, 12.12], [2.031, 4.255, 12.123], [-3.18, 5.206, 14.407], [-0.266, 2.429, 14.016], [-5.96, 8.121, 14.018], [-1.002, 7.383, 14.404], [1.776, 4.467, 14.022], [-3.921, 10.166, 14.022], [-3.464, 7.666, 14.479], [-0.72, 4.92, 14.48], [2.096, 2.098, 14.653], [-5.653, 5.662, 14.5], [-2.723, 2.733, 14.5], [0.006, 0.007, 14.634], [-4.535, 6.662, 16.385], [-1.725, 3.852, 16.386], [1.037, 1.036, 16.447], [-2.46, 8.736, 16.385], [0.35, 5.926, 16.386], [3.164, 3.163, 16.443], [-2.092, 6.294, 16.437], [0.705, 3.496, 16.338], [-4.89, 9.092, 16.334], [-4.19, 4.197, 16.421], [-1.397, 1.406, 16.355], [-6.981, 6.989, 16.355], [-3.141, 5.245, 18.371], [-0.345, 2.449, 18.371], [-5.936, 8.04, 18.371], [-1.044, 7.341, 18.371], [1.751, 4.546, 18.371], [-3.84, 10.137, 18.371], [-3.49, 7.691, 18.371], [-0.695, 4.895, 18.371], [2.101, 2.1, 18.371], [-5.587, 5.594, 18.371], [-2.791, 2.798, 18.371], [0.004, 0.003, 18.371], [-4.539, 6.642, 20.392], [-1.743, 3.847, 20.392], [1.052, 1.051, 20.392], [-2.442, 8.739, 20.392], [0.354, 5.944, 20.392], [3.149, 3.148, 20.392], [-2.092, 6.293, 20.392], [0.703, 3.497, 20.392], [-4.888, 9.088, 20.392], [-4.189, 4.196, 20.392], [-1.394, 1.401, 20.392], [-6.985, 6.992, 20.392]]}, "structure_relaxed_by_DFT": {"cell_angstrom": [[4.193, 4.193, 0.0], [-8.387, 8.387, 0.0], [0.0, 0.0, 25.892]], "elements": ["Ba", "Ba", "Ba", "Ba", "O", "O", "O", "O", "Zr", "Zr", "Zr", "Zr", "O", "O", "O", "O", "O", "O", "O", "O", "Ba", "Ba", "Ba", "Ba", "O", "O", "O", "O", "Zr", "Zr", "Zr", "Zr", "O", "O", "O", "O", "O", "O", "O", "O", "Al", "Al", "Al", "Al", "Al", "Al", "Ni", "Ni", "Ni", "Ni", "Ni", "Ni", "Al", "Al", "Al", "Al", "Al", "Al", "Ni", "Ni", "Ni", "Ni", "Ni", "Ni", "Al", "Al", "Al", "Al", "Al", "Al", "Ni", "Ni", "Ni", "Ni", "Ni", "Ni", "Al", "Al", "Al", "Al", "Al", "Al", "Ni", "Ni", "Ni", "Ni", "Ni", "Ni"], "positions_angstrom": [[-0.001, 8.383, 5.616], [-4.195, 8.383, 5.616], [-4.195, 12.576, 5.616], [-0.001, 4.19, 5.616], [-2.095, 6.294, 5.5], [-6.288, 6.294, 5.5], [2.098, 2.1, 5.5], [-2.095, 2.1, 5.5], [-2.097, 6.29, 7.541], [-6.29, 6.29, 7.541], [2.097, 2.097, 7.541], [-2.097, 2.097, 7.541], [-4.193, 6.29, 7.541], [-4.193, 10.483, 7.541], [0.0, 2.097, 7.541], [0.0, 6.29, 7.541], [-2.097, 4.193, 7.541], [-2.097, 8.387, 7.541], [-6.29, 8.387, 7.541], [2.097, 4.193, 7.541], [-4.193, 4.194, 9.565], [-4.209, 8.404, 9.703], [0.001, 0.001, 9.847], [0.018, 4.177, 9.703], [-2.095, 6.292, 9.584], [-6.468, 6.47, 9.732], [2.098, 2.098, 9.912], [-1.916, 1.918, 9.732], [-2.095, 6.292, 11.597], [-6.11, 6.114, 11.73], [-6.288, 10.486, 11.99], [-2.273, 2.276, 11.73], [-4.161, 6.274, 11.337], [-4.13, 10.414, 12.138], [-0.058, 2.173, 12.136], [-0.029, 6.307, 11.338], [-2.112, 4.225, 11.337], [-2.079, 8.358, 11.338], [-6.214, 8.328, 12.136], [2.027, 4.257, 12.138], [-3.194, 5.193, 14.393], [-0.259, 2.436, 14.016], [-5.951, 8.128, 14.016], [-0.993, 7.394, 14.392], [1.764, 4.458, 14.017], [-3.929, 10.151, 14.017], [-3.462, 7.661, 14.472], [-0.726, 4.925, 14.472], [2.099, 2.099, 14.639], [-5.656, 5.662, 14.489], [-2.725, 2.731, 14.489], [0.004, 0.004, 14.598], [-4.544, 6.665, 16.35], [-1.722, 3.843, 16.35], [1.035, 1.035, 16.406], [-2.466, 8.743, 16.351], [0.356, 5.921, 16.35], [3.164, 3.164, 16.404], [-2.094, 6.293, 16.402], [0.703, 3.496, 16.34], [-4.89, 9.09, 16.34], [-4.19, 4.196, 16.408], [-1.395, 1.401, 16.333], [-6.986, 6.992, 16.333], [-3.142, 5.245, 18.334], [-0.346, 2.449, 18.334], [-5.937, 8.04, 18.334], [-1.045, 7.341, 18.334], [1.75, 4.546, 18.334], [-3.841, 10.137, 18.334], [-3.491, 7.691, 18.334], [-0.696, 4.895, 18.334], [2.1, 2.1, 18.334], [-5.588, 5.594, 18.334], [-2.792, 2.799, 18.334], [0.003, 0.003, 18.334], [-4.54, 6.642, 20.354], [-1.744, 3.847, 20.354], [1.052, 1.052, 20.354], [-2.443, 8.739, 20.354], [0.353, 5.944, 20.354], [3.148, 3.148, 20.354], [-2.093, 6.293, 20.354], [0.702, 3.498, 20.354], [-4.889, 9.089, 20.354], [-4.19, 4.196, 20.354], [-1.394, 1.401, 20.354], [-6.986, 6.992, 20.354]]}, "notes_on_the_results": {"warnings": ["The ceramic's top, from which the height is taken, is at its highest O, and 0.42 Å above the bare face's. Of the atoms in its outer 1 Å, 4 of 8 O have risen by 0.42 Å, 1 of 4 Zr has risen by 0.31 Å and 4 of 8 O have sunk by 0.37 Å. The rest have kept their heights within 0.1 Å."]}, "run_times": ["search of a film's placings with PET-MAD (88 atoms): 77 s on 16 vCPUs (Intel Xeon).", "r²SCAN+rVV10 relaxation of a slab, 5 runs (40 to 88 atoms): 61 to 199 s each on 16 vCPUs (AMD EPYC, Intel Xeon).", "r²SCAN+rVV10 levels of a slab (88 atoms): 34 s on 16 vCPUs (AMD EPYC)."]}